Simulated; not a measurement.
{"formula": "CsCeCuS3", "space_group": "Cmcm", "property": "Seebeck coefficient against doping and temperature", "of": {"carriers": "electrons"}, "method": {"name": "Boltzmann equation at a constant relaxation time, on r²SCAN's bands with spin–orbit coupling and without rVV10", "program": "The DFT code and BoltzTraP2 26.3.1", "known_error": "In our tests on 18 doped crystals with gaps under 1 eV in r²SCAN, it missed 76 measured coefficients by 24 μV/K in the median, and nine in ten by under 100. Our checks add no k-points between the lines that a note describes, so a value can occasionally be off by several times what they show, above all where many bands cross near an edge, as in a supercell."}, "notes": ["Each mass is that of one parabolic band with as many electrons and the same conductivity or Seebeck coefficient. Those are of the electrons alone, and count the undoped crystal's own among them.", "While one sign of carrier conducts, the coefficient depends on how the relaxation time changes with energy, and not on its length. The second set of values has scattering in proportion to the density of states, which in doped crystals missed measurements by more, nearly always falling short, and sometimes had the wrong sign.", "Doping only moves the Fermi level in the static crystal's bands, which is crude at 10²¹ per cm³. Phonon drag and polarons are left out, and whether the crystal can be so doped or so heated isn't calculated.", "The remaining notes are on the crystal's structure and ground state.", "r²SCAN leaves the 4f electron of trivalent Ce at the Fermi level, which can make an insulator a metal. A partly filled 4f shell has several states in r²SCAN, and a calculation can end in one that is up to 0.1 eV per atom above the lowest.", "r²SCAN+rVV10 puts Cu's and Ag's filled d levels too high, so such a compound's gap is typically 0.6 to 1.1 eV too narrow, and can close."], "caution": "Some of these results are doubtful; see the notes after them.", "structure": {"cell": {"a": 4.023, "b": 15.088, "c": 10.41}, "sites": [["Cs", "4c", 0, 0.2606, 0.25], ["Ce", "4a", 0, 0, 0], ["Cu", "4c", 0, 0.5351, 0.25], ["S", "4c", 0, 0.9488, 0.25], ["S", "8f", 0, 0.3852, 0.5625]], "relaxed_in": "r²SCAN+rVV10", "starting_structure": "a calculated one from the Materials Project"}, "values": {"net_doping_per_cm3": [1e+18, 1e+19, 1e+20, 1e+21], "seebeck_coefficient_microvolt_per_K": {"300 K": [-808, -610, -411, -208], "600 K": [543, -440, -472, -278], "900 K": [438, 418, null, -319]}, "seebeck_coefficient_with_scattering_by_density_of_states_microvolt_per_K": {"300 K": [-815, -616, -418, -216], "600 K": [652, 301, -476, -310], "900 K": [425, 437, 346, -307]}, "seebeck_coefficient_by_axis_microvolt_per_K": {"a": {"300 K": [-804, -605, -406, -203], "600 K": [527, -454, -453, -257], "900 K": [446, 428, -60, -292]}, "b": {"300 K": [-909, -711, -513, -320], "600 K": [671, 647, -440, -350], "900 K": [424, 440, 485, null]}, "c": {"300 K": [-847, -649, -450, -249], "600 K": [null, -542, -562, -369], "900 K": [null, null, null, -395]}}, "conductivity_over_relaxation_time_1e18_per_ohm_m_s": {"300 K": [0.00089, 0.0089, 0.088, 0.82], "600 K": [0.0068, 0.0065, 0.055, 0.52], "900 K": [0.15, 0.13, 0.078, 0.46]}, "conductivity_over_relaxation_time_by_axis_1e18_per_ohm_m_s": {"a": {"300 K": [0.0024, 0.024, 0.24, 2.2], "600 K": [0.014, 0.016, 0.14, 1.3], "900 K": [0.33, 0.28, 0.17, 1.0]}, "b": {"300 K": [4.2e-06, 4.2e-05, 0.00042, 0.0042], "600 K": [0.0028, 0.00051, 0.00064, 0.0061], "900 K": [0.044, 0.036, 0.01, null]}, "c": {"300 K": [0.00027, 0.0027, 0.027, 0.27], "600 K": [null, 0.0033, 0.029, 0.29], "900 K": [null, null, 0.052, 0.37]}}, "undoped_seebeck_coefficient_microvolt_per_K": {"600 K": 624, "900 K": 439}, "undoped_seebeck_coefficient_with_scattering_by_density_of_states_microvolt_per_K": {"600 K": 624, "900 K": 424}, "undoped_seebeck_coefficient_by_axis_microvolt_per_K": {"a": {"600 K": 626, "900 K": 448}, "b": {"600 K": 634, "900 K": 422}, "c": {"600 K": null, "900 K": null}}, "undoped_conductivity_over_relaxation_time_1e18_per_ohm_m_s": {"600 K": 0.01, "900 K": 0.15}, "undoped_conductivity_over_relaxation_time_by_axis_1e18_per_ohm_m_s": {"a": {"600 K": 0.021, "900 K": 0.34}, "b": {"600 K": 0.0044, "900 K": 0.045}, "c": {"600 K": null, "900 K": null}}, "undoped_carriers_of_each_sign_per_cm3": {"600 K": 1e+18, "900 K": 2.1e+19}, "fermi_level_above_the_conduction_band_bottom_eV": {"300 K": [-0.21, -0.15, -0.09, -0.03], "600 K": [-0.43, -0.33, -0.22, -0.09], "900 K": [-0.47, -0.45, -0.35, -0.17]}, "conductivity_mass_in_electron_masses": {"300 K": [32, 32, 32, 34], "600 K": [51, 51, 51, 54], "900 K": [60, 60, 60, 62]}, "seebeck_mass_in_electron_masses": {"300 K": [11, 11, 11, 10], "600 K": [9.4, 9.3, 9.3, 9.2], "900 K": [9.1, 9.1, null, 9.0]}, "highest_power_factor_over_relaxation_time_1e10_W_per_m_K2_s": {"300 K": 3.6, "600 K": 4.0, "900 K": null}, "doping_at_that_power_factor_per_cm3": {"300 K": 1e+21, "600 K": 1e+21, "900 K": null}, "seebeck_coefficient_at_that_power_factor_microvolt_per_K": {"300 K": -208, "600 K": -278, "900 K": null}, "gap_of_these_bands_eV": 0.76}, "ground_state": {"method": "r²SCAN+rVV10", "program": "dft", "energy_above_hull_meV_per_atom": 0, "magnetic_order": "none"}, "notes_on_the_results": {"notes": ["Those differ slightly, which adds to the error of any difference between the runs, and can by itself fail a check.", "The undoped crystal's own electrons and holes change the coefficient by 10 μV/K or more up to 10¹⁹ per cm³ at 600 K and up to 10²⁰ at 900 K, and the second set's often at heavier doping and lower temperature too. Those values, of which some even have their sign reversed, hang on the gap, and on giving electrons and holes the same relaxation time. r²SCAN usually makes a gap too narrow.", "The electrons are so heavy that they may hop rather than move in bands, which the calculation assumes.", "The bands have a gap of 0.76 eV, against a gap of 0.85 eV without spin–orbit coupling. r²SCAN puts empty f bands too low and filled ones too high, so these results would be unreliable if the narrow f bands of Ce lay near a band edge, which this calculation doesn't tell.", "Within 0.3 eV of their bottom, the conduction bands have minima at the zone-boundary point k = (0.5, 0.5, 0) (one valley), at the zone-boundary point k = (0.5, 0.5, 0.5) (one valley, 0.01 eV higher), at the zone-boundary point k = (0, 1, 0) (one valley, 0.01 eV higher), at the zone-boundary point k = (0, 1, 0.5) (one valley, 0.06 eV higher) and further off at other points. Here k is in the reciprocal axes of the conventional cell. Valleys with a barrier of under 15 meV between them count as one. Where two bands cross, the interpolation can make the crossing look like a valley.", "The electrons are so heavy that their band is probably the f band of Ce, so these values are unreliable.", "The sums count the calculated bands' states within 1.2 eV of the band edges, with BoltzTraP2's limit on the Fermi function's argument (fd._FD_XMAX) set to 60. For the second set, our script finds the mean squared velocity at each energy in bins of 0.005 meV, on up to eight randomly shifted k-meshes.", "BoltzTraP2 interpolated the bands from 161 k-points that symmetry leaves distinct, and misses further points near the edges by about 1 meV. The crystal's lattice planes lie up to 10.4 Å apart, so each k-point near a band edge was put on a line of 12 across the zone, at right angles to those planes. As a check, the sums were repeated with lines of half as many, and with a Fourier series that is smoother from one line to the next, each time with other random shifts. That changes the given tables of Seebeck coefficients and conductivities by 5% or less, with a coefficient's size taken as at least 86 μV/K and at most 500. Any that it changes by over 5%, or doesn't give, is null, as is an axis's coefficient wherever its conductivity is. So is any mass or power factor that rests on one, or itself changes by over 10%, or whose best doping isn't settled.", "The undoped values hang on the gap, and the coefficient above all on the assumption that electrons and holes have the same relaxation time. At 300 K so few carriers cross the gap that they aren't given.", "The values without an axis are for grains of all orientations side by side. It can conduct under 5% as well along b as it does at best, so the coefficient there is of little use, and a few carriers of the other sign can set it.", "The highest power factor is sought among the dopings of 10¹⁷ to 10²¹ per cm³ that give the coefficient the carriers' own sign, and leave the Fermi level within 0.5 eV of the gap. At 300 and 600 K it is still rising at one of those limits.", "The remaining notes are on the crystal's structure and ground state.", "Its Ce comes out tetravalent, with no moment, which is doubtful in a compound without N, O, F or Cl: in our tests Ce was trivalent in all 30 such compounds that had a gap and a measured structure, though most of their formulas ask for that. So the real crystal, if it exists, may have moments on Ce, and then a narrower gap or none, whatever the method's usual error."]}, "run_times": {"this_property": ["r²SCAN single point, 2 runs (12 atoms): 32 s (48 k-points) and 58 s (120 k-points) on 4 vCPUs (AMD EPYC).", "r²SCAN single point with band energies (12 atoms, 80 k-points, bands at 99 k-points): 22 s on 16 vCPUs (AMD EPYC).", "r²SCAN single point with band energies (12 atoms, 80 k-points, bands at 4 k-points): 44 s on 4 vCPUs (AMD EPYC).", "r²SCAN+SOC single point with band energies, 2 runs (12 atoms, 81 k-points): 20 s (bands at 28 k-points) and 32 s (bands at 59 k-points) on 16 vCPUs (AMD EPYC).", "r²SCAN+SOC single point with band energies (12 atoms, 81 k-points, bands at 112 k-points): 7.3 min on 16 vCPUs (Intel Xeon).", "BoltzTraP2, band interpolation and Boltzmann transport, 3 runs (12 atoms, 24 bands): from 19 s to 23 s (both of those: 161 irreducible k-points) on 4 vCPUs (AMD EPYC), summing to 61 s.", "BoltzTraP2, band interpolation and search for valleys (12 atoms, 24 bands, 55 irreducible k-points): 2 s on 4 vCPUs (AMD EPYC).", "Together these used 2.5 vCPU-hours."]}}